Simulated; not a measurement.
{"formula": "Mg4Pd15Sb", "space_group": "P4/mmm", "property": "electric field gradients and quadrupole couplings", "method": {"name": "r²SCAN", "program": "our DFT code", "known_error": "In our tests on 74 crystals, 83 quadrupole couplings of various elements lay typically 10% from the measured ones, and within 25% four times in five, though small ones can be far off."}, "notes": ["The gradients are for atoms at rest. Vzz is the tensor's principal value of largest size. A coupling is the size of eQVzz/h, for the isotope's tabulated quadrupole moment Q (Stone, IAEA, INDC(NDS)-0833, 2021). A site's number counts its element's sites in the structure's order.", "Spin–orbit coupling is left out, which can move the gradients at and beside Sb. In our tests it moved some heavy elements' by next to nothing, and Bi's in Bi₂Se₃ by over half."], "caution": "Some of these results are doubtful; see the notes after them.", "values": {"sites": {"Mg1": {"Vzz_1e21_V_per_m2": 0.12, "asymmetry": 0.0, "isotope": "25Mg", "quadrupole_coupling_size_MHz": 0.573, "highest_NQR_line_MHz": 0.172}, "Mg2": {"Vzz_1e21_V_per_m2": 0.0}, "Pd1": {"Vzz_1e21_V_per_m2": -7.39, "asymmetry": 0.0, "isotope": "105Pd", "quadrupole_coupling_size_MHz": 118, "highest_NQR_line_MHz": 35.4}, "Pd2": {"Vzz_1e21_V_per_m2": -4.55, "asymmetry": 0.36, "isotope": "105Pd", "quadrupole_coupling_size_MHz": 72.6, "highest_NQR_line_MHz": 21.3}, "Pd3": {"Vzz_1e21_V_per_m2": -3.65, "asymmetry": 0.0, "isotope": "105Pd", "quadrupole_coupling_size_MHz": 58.2, "highest_NQR_line_MHz": 17.5}, "Pd4": {"Vzz_1e21_V_per_m2": -3.53, "asymmetry": 0.0, "isotope": "105Pd", "quadrupole_coupling_size_MHz": 56.4, "highest_NQR_line_MHz": 16.9}, "Pd5": {"Vzz_1e21_V_per_m2": -6.22, "asymmetry": 0.06, "isotope": "105Pd", "quadrupole_coupling_size_MHz": 99.3, "highest_NQR_line_MHz": 29.8}, "Pd6": {"Vzz_1e21_V_per_m2": -3.91, "asymmetry": 0.18, "isotope": "105Pd", "quadrupole_coupling_size_MHz": 62.4, "highest_NQR_line_MHz": 18.6}, "Sb": {"Vzz_1e21_V_per_m2": 1.38, "asymmetry": 0.0, "Vzz_axis": "along c", "isotope": "121Sb", "quadrupole_coupling_size_MHz": 18.1, "highest_NQR_line_MHz": 5.44}}}, "structure": {"cell": {"a": 3.96, "c": 19.64}, "sites": [["Mg", "2g", 0, 0, 0.2034], ["Mg", "2g", 0, 0, 0.4006], ["Pd", "1c", 0.5, 0.5, 0], ["Pd", "2e", 0, 0.5, 0.5], ["Pd", "2h", 0.5, 0.5, 0.2028], ["Pd", "2h", 0.5, 0.5, 0.4015], ["Pd", "4i", 0, 0.5, 0.1025], ["Pd", "4i", 0, 0.5, 0.3024], ["Sb", "1a", 0, 0, 0]], "relaxed_in": "r²SCAN", "starting_structure": "a calculated one from the Alexandria database"}, "ground_state": {"method": "r²SCAN", "program": "our DFT code", "energy_above_hull_meV_per_atom": 11, "magnetic_order": "none"}, "notes_on_the_results": {"notes": ["At Sb, a coarser mesh of k-points changes the gradient by 11%.", "By Löwdin's projections, Sb's p orbital along the axis of Vzz holds 1.04 electrons, and the two across it 1.03 each on average. These counts move charge from anions to cations, so they compare only between sites with like neighbours, and to about 0.03 electron. In our tests an imbalance of under 0.2 electron followed the gradient poorly.", "At Mg2, Vzz is under 0.005 in size, and is counted as zero.", "The gradient at Pd1, Pd2, Pd3, Pd4, Pd5 and Pd6 is what is left of large parts that cancel. In our repeats of gradients over 0.3 × 10²¹ V/m² that passed our other checks, our DFT code's and VASP's sizes differed by over a quarter at 3 of 36 sites of Pd and 12 of 55 of Pt.", "At Mg1, Pd1, Pd2, Pd3, Pd4, Pd5 and Pd6, a coarser mesh of k-points may change the gradient by up to a quarter, or by 0.04 × 10²¹ V/m² where it is small."]}, "run_times": {"this_property": ["Our DFT code, r²SCAN single point with electric field gradients, 2 runs (20 atoms): 34 s (676 k-points) and 35 s (324 k-points) on 16 vCPUs (Intel Xeon).", "Our DFT code, r²SCAN single point (20 atoms, 864 k-points): 64 s on 16 vCPUs (Intel Xeon).", "Together these used 35 vCPU-minutes."]}}